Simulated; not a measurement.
{"formula": "Ag3AuF12", "space_group": "P-1", "property": "magnetic moments under pressure", "method": {"name": "r²SCAN, from cells of slightly less and more volume with the shape and atoms relaxed, at 0 K", "program": "dft", "known_error": "In our tests of r²SCAN on three strongly magnetic metals, the net moment's fall with pressure was within 12% of the measured one in two of them, but three times too small in YFe₂, and in 29 crystals whose d ln m/d ln V was 1 or more, another meta-GGA found no magnetic order in half, and typically differed by a factor of two in the rest."}, "notes": ["The values leave out spin–orbit coupling.", "The remaining notes are on the crystal's structure and ground state.", "Without a U, r²SCAN can turn an insulating oxide or halide with moments into a metal.", "r²SCAN can give a metal moments that are too large, or that the real one lacks, and can choose the wrong order."], "values": {"log_moment_slope_with_log_volume": -0.82, "hydrostatic_bulk_modulus_GPa": 19.8}, "structure": {"cell": {"a": 5.248, "b": 5.722, "c": 7.834, "alpha": 79.6, "beta": 85.96, "gamma": 87.26}, "sites": [["Ag", "1a", 0, 0, 0], ["Ag", "1b", 0, 0, 0.5], ["Ag", "1e", 0.5, 0.5, 0], ["Au", "1h", 0.5, 0.5, 0.5], ["F", "2i", 0.1063, 0.0031, 0.746], ["F", "2i", 0.1812, 0.6596, 0.0733], ["F", "2i", 0.2272, 0.3475, 0.4152], ["F", "2i", 0.3428, 0.1962, 0.0611], ["F", "2i", 0.2936, 0.5211, 0.7079], ["F", "2i", 0.3629, 0.8093, 0.4026]], "relaxed_in": "r²SCAN", "starting_structure": "a guess, made by putting other elements into another crystal's structure, and relaxing or resizing it with learned potentials"}, "ground_state": {"method": "r²SCAN", "program": "dft", "energy_above_hull_meV_per_atom": 0, "magnetic_order": "ferrimagnetic", "kind_of_order_is_decided_in_this_method": false}, "notes_on_the_results": {"notes": ["With 2% less and more volume (steps of 0.02 in ln V), and the shape and atoms relaxed, in the same magnetic order, the pressure changes by +0.46 and −0.34 GPa, which is a bulk modulus of 19.8 GPa. Each 1% of volume changes a by 0.48%, b by 0.08% and c by 0.28%, and the angles too.", "The integral of the spin density's size, which is 0.08 μB per atom, changes by +1.60% when squeezed and by −1.66% when stretched, so d ln m/d ln V is −0.82. The net moment changes by −0.010 and +0.014 μB per formula unit."]}, "run_times": {"this_property": ["r²SCAN relaxation in a fixed cell, 9 runs (16 atoms, 420 k-points, spin-polarised): from 73 s (1 step) to 3.9 min (5 steps) on 16 vCPUs (AMD EPYC), summing to 27 min."]}}